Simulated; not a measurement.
{"formula": "Sr3MnSi2O8", "space_group": "P-3m1", "property": "dielectric response", "method": {"name": "r²SCAN+U (U = 1.7 eV on Mn) finite displacements for the vibrations and the Born charges, by forces and Berry phases, and HSE06 perturbation theory for the electronic permittivity, at 0 K, in its magnetic order and averaged over that order's domains", "program": "dft", "known_error": "In our tests of this method on magnetic insulators in which HSE06 gave a value, most of them with a U, the electronic permittivity was typically 5% from the measured one (12 crystals, whose mean errors reached 10%), and the static one typically 7% (15, many measured at room temperature, whose mean errors reached 21%)."}, "notes": ["Perturbation theory here doesn't take r²SCAN with spin, so the electronic permittivity is HSE06's, on the same structure.", "The indices and the reflectance, at normal incidence, hold well below the gap and above the vibrations, and the polarisability is by Clausius and Mossotti's relation. A single permittivity is a mean over directions, and the single index and the reflectance follow from the mean electronic permittivity. The principal indices are listed lowest first, and the birefringence is their spread.", "Tensors have x along a and y in the plane of a and b, and a Born tensor is that of the atom at its site's listed position, with a row for each direction of the field. An element's sites are numbered in the structure's order.", "The listed frequencies are harmonic, at Γ and transverse, with each degenerate set given once, and a negative one is imaginary. Stability away from Γ wasn't calculated.", "The remaining notes are on the crystal's structure and ground state.", "In our tests on oxides of divalent Mn or Ni, the gap in r²SCAN with a U was mostly too narrow, by up to 1.8 eV.", "r²SCAN+U can choose the wrong magnetic order, or give one to a crystal that really has none."], "caution": "Some of these results are doubtful; see the notes after them.", "structure": {"cell": {"a": 5.519, "c": 6.988}, "sites": [["Sr", "1a", 0, 0, 0], ["Sr", "2d", "1/3", "2/3", 0.3425], ["Mn", "1b", 0, 0, 0.5], ["Si", "2d", "1/3", "2/3", 0.7852], ["O", "2d", "1/3", "2/3", 0.0131], ["O", "6i", 0.1754, 0.8246, 0.6928]], "relaxed_in": "r²SCAN+U (U = 1.7 eV on Mn)", "starting_structure": "a calculated one from the Alexandria database"}, "values": {"static_permittivity": null, "electronic_permittivity": 3.1, "ionic_permittivity": null, "refractive_index": 1.76, "principal_refractive_indices": [1.746, 1.746, 1.791], "birefringence": 0.046, "reflectance_below_the_gap": 0.076, "electronic_polarisability_Å3_per_formula_unit": 18.1, "static_permittivity_tensor": null, "electronic_permittivity_tensor": [[3.05, 0, 0], [0, 3.05, 0], [0, 0, 3.21]], "born_charges_e": [{"site": "Sr1", "mean": 2.59, "tensor": [[2.5, 0, 0], [0, 2.5, 0], [0, 0, 2.77]]}, {"site": "Sr2", "mean": 2.53, "tensor": [[2.43, 0, 0], [0, 2.43, 0], [0, 0, 2.73]]}, {"site": "Mn", "mean": 2.44, "tensor": [[2.4, 0, 0], [0, 2.4, 0], [0, 0, 2.54]]}, {"site": "Si", "mean": 3.05, "tensor": [[2.95, 0, 0], [0, 2.95, 0], [0, 0, 3.24]]}, {"site": "O1", "mean": -2.0, "tensor": [[-1.51, 0, 0], [0, -1.51, 0], [0, 0, -2.96]]}, {"site": "O2", "mean": -2.03, "tensor": [[-2.3, 0.34, -0.37], [0.34, -1.91, 0.21], [-0.3, 0.17, -1.89]]}], "infrared_active_frequencies_cm-1": [-58, 123, 131, 137, 194, 218, 281, 350, 491, 507, 875, 875, 1033], "permittivity_that_each_adds": null, "other_optical_frequencies_cm-1": [58, 80, 117, 120, 148, 191, 289, 360, 500, 550, 860, 896, 1033], "highest_polar_longitudinal_frequency_cm-1": 1120}, "ground_state": {"method": "r²SCAN+U", "program": "dft", "energy_above_hull_meV_per_atom": 15, "magnetic_order": "antiferromagnetic"}, "notes_on_the_results": {"notes": ["The static permittivity is too unsure to count as a result. A vibration at Γ is imaginary, at 58i cm⁻¹, so in r²SCAN+U the crystal would distort, unless zero-point motion or heat holds it. The ions' response holds only at a minimum. Moving the atoms along the vibration at 58i cm⁻¹ would lower the space group to Cm or C2, or further, depending on how its components are combined. From the electrons and the real vibrations alone, the static permittivity would be 15.0 in the plane of a and b and 11.1 along c, with a mean of 13.7. That leaves out a polar vibration that came out imaginary or at zero, so a real crystal's value may be far higher for a field along that vibration's dipole.", "The lowest optical vibration's kinetic energy is 49% Sr and 48% O, and the highest one's 56% O and 44% Si.", "By site, the lowest vibration's kinetic energy is 48% Sr1 and 40% O1.", "The structure's symmetry forbids piezoelectricity.", "For comparison, the crystal was relaxed again and calculated wholly in PBEsol, with a U of 3.9 eV on Mn. Its volume there is 0.9% smaller. Its gap on the k-mesh is then 3.76 eV. That gives a mean electronic permittivity of 3.47 and no firm static one, with the lowest vibration at 67i cm⁻¹. That relaxation, and any run in PBEsol with phonons or Berry phases, count in this record's times, but not in its values."]}, "run_times": {"this_property": ["r²SCAN+U finite-difference Γ-point phonons with their ground state (28 atoms, 24 k-points, spin-polarised): 2.7 min on 16 vCPUs (AMD EPYC).", "r²SCAN+U single point with Berry-phase polarisation, 27 runs (28 atoms, 48 k-points, spin-polarised): 9 to 57 s each on 16 vCPUs, summing to 11 min.", "HSE06 single point (28 atoms, 8 k-points, spin-polarised): 24 s on 16 vCPUs (AMD EPYC).", "HSE06 DFPT permittivity and Born charges with their ground state (28 atoms, 8 k-points, spin-polarised): 5.6 min on 32 vCPUs (Intel Xeon).", "PBEsol+U single point (28 atoms, 24 k-points, spin-polarised): 17 s on 4 vCPUs (AMD EPYC).", "PBEsol+U single point (28 atoms, 120 k-points, spin-polarised): 14 s on 16 vCPUs (AMD EPYC).", "PBEsol+U relaxation (28 atoms, 24 k-points, spin-polarised, 6 steps): 11 s on 16 vCPUs (AMD EPYC).", "PBEsol+U single point with band energies, 2 runs (28 atoms, 120 k-points, spin-polarised): 22 s (bands at 21 k-points) and 40 s (bands at 75 k-points) on 16 vCPUs (AMD EPYC).", "PBEsol+U DFPT Γ-point phonons, permittivity and Born charges with their ground state (28 atoms, 24 k-points, further k-points of its own for the field's response, spin-polarised): 89 s on 16 vCPUs (AMD EPYC).", "Together these used 7.6 vCPU-hours."]}}